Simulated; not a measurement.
{"step": "Ru(CO)5* → Ru(CO)4* + CO*", "covered_by": "CH3*, 10 in the cell, or 6.2 a nm²", "face": "RuAl(100)", "about": "Part of a network of reactions for the thermal atomic layer deposition of RuAl on itself. The slab was cut from the crystal at rev-vdW-DF2's lattice (a = 2.993 Å), and is 8.8 Å thick, with its lowest 57% of atoms held and Al outermost. In rev-vdW-DF2 it had the lowest surface energy of 8 endings of 5 low-index faces that aren't polar, each in its smallest cell, at chemical potentials midway between those of the film's equilibria with its two neighbouring solids. In rev-vdW-DF2's tests of this slab with Cl, CO and an adatom, a finer k-mesh than the energies' moved an energy of adsorption by up to 0.02 eV (0.9%), a wider cell (where the site was the same) by 0.02 eV (0.9%), and more held layers by 0.02 eV (1.2%), where the percentages are of those energies' mean size.", "method": "Plane-wave PAW DFT in our DFT code. rev-vdW-DF2 made the structures and vibrations, from starts that learned potentials proposed, and r²SCAN+rVV10, optB88-vdW and RPBE are single points on those structures. optB88-vdW is close kin to rev-vdW-DF2, so their agreement shows little. RPBE has no dispersion, so it binds large fragments too weakly, to the slab and to each other. A star marks what is adsorbed. Energies are electronic, with no zero-point energy unless they say so. PET-MAD ran with D3 dispersion. The slab is Al72Ru54, with its lowest 72 atoms held, in a cell of 1.61 nm² by 27.5 Å, with a dipole correction. Its k-mesh is 2×2 shifted for structures and 3×3 for energies, which are extrapolated from a Gaussian smearing of 0.2 eV. Each energy had a search for lower electronic states. rev-vdW-DF2's also tested for a magnet, and the other methods have spin only where it found one. In a bond or a structure the slab's atoms are marked (s) and the layer's (l), and z is from the slab's highest atom under the layer alone. Atoms count as bonded within 1.22 times the sum of their covalent radii plus 0.1 Å, and hollows of different stacking aren't told apart. Wavenumbers are with the slab held still, so by the reduced mass the stretch of a bond to one of its atoms is too low, by up to about half where that atom is much the lighter. The layer is held still too, so the stretch of a heavy atom's bond to one of its light atoms can be several times too low. The layer's copies are spectators, and whatever the equation names is added to them. Every structure has that same count, which stay whole on the slab but are arranged anew, and its energy is taken against the layer alone, as its own search arranged it, which needn't be the lowest way. What is added can squeeze the spectators into the rest of a small cell, which can cost more than on a wide face at this coverage. Only a metal atom that is added, bare or in a complex, may bond to spectators, and not if one of its ligands is their like. Any other bond to one counts as another species, and so as another step. Whether such a layer would form, or last at a process's temperature, isn't tested here. Each reactant and product is at its lowest found, in a cell of its own with the whole layer. But Ru(CO)5* was sought by landing the free molecule, so a lower form may lie behind a barrier. A path may pass through such a form, and the values still count from the given one.", "the_layer_alone_in_rev-vdW-DF2": {"copies_by_their_bonds": {"C to 1 Al": 10}}, "search": "The learned potential PET-MAD began 18 scans and 40 guesses with the bonds half made, tried tops in 64 further arrangements of the spectators, and refined the lowest. DFT tried 3 of its lowest paths, and a lower one may exist. Moves between sites, of the spectators too, are taken to be faster than the step.", "known_errors": ["Against 15 barriers of small molecules on Ru, Rh, Ir and NiAl, derived from measurements (three are those of functionals that match molecular beams, one of them RPBE), the mean absolute error was 0.41 eV (46% of the mean size) in rev-vdW-DF2, 0.50 (55%) in r²SCAN+rVV10, 0.35 (39%) in optB88-vdW and 0.16 (18%) in RPBE. On average rev-vdW-DF2 put the 7 from the gas 0.56 eV (77%) too low, the 5 splittings on the surface 0.29 eV (31%) too low and the 3 recombinations 0.28 eV (22%) too high. In rev-vdW-DF2, 29 differences between them of over 0.2 eV (0.87 on average) were 58% off, and 86% had the right sign. So rev-vdW-DF2 missed our pass mark (0.2 eV and 25%, with differences under 50% off and 85% right in sign). RPBE met it. Trends between faces are barely tested. No measured case had a halogen, a precursor or a large ligand, or was on Mo or a silicide.", "In all 26 whole reactions that were checked against tabulated enthalpies (of metal halides, carbonyls and RuO₄), all four methods put the way from the gaseous precursor to the film too far uphill, by a mean 1.6 to 1.9 eV a molecule (47% to 57% of the mean size). Their spread doesn't show this error, and how it's shared among the steps is unknown.", "That check is of clean faces. Among spectators only two values were checked, water's binding among O on Ru and CO's barrier to burning among O on Rh (with 0.44 of a layer, against the measured 0.5), and the mean absolute error was 0.18 eV (20% of the mean size) in rev-vdW-DF2, 0.33 (37%) in r²SCAN+rVV10, 0.18 (21%) in optB88-vdW and 0.27 (30%) in RPBE. These are too few for a pass.", "A lower arrangement may exist. A fragment that is no step's reactant has seldom had such a start.", "Of 161 random states and tops on covered faces, a search twice as long from another seed found one lower by over 0.1 eV for 29 (18%), by 1.12 eV at most, and only a higher one for 25. It found one for 1 of the 2 that had none.", "In 14 random cases with no spin in the narrower cells, VASP's r²SCAN+rVV10 gave the saddles' heights over their two ends within 0.008 eV of this program's on average (1.0% of their mean size), and 0.04 eV at worst."], "outcome": "The top is a saddle that was converged on DFT's forces, with a negative curvature along its mode. DFT relaxations from its two sides gave the structures before and after it. Those could stop at 0.05 eV/Å, so either may be a shelf and no true minimum.", "top_above_the_reactants_eV": {"covered": {"rev-vdW-DF2": 1.03, "r²SCAN+rVV10": 0.93, "optB88-vdW": 1.04, "RPBE": 1.17, "range": "0.24 eV, 23% of their mean size (0.11 eV without RPBE)"}, "clean": {"rev-vdW-DF2": 0.28, "r²SCAN+rVV10": 0.5, "optB88-vdW": 0.13, "RPBE": -0.24}}, "top_above_the_free_molecule_eV": {"covered": {"rev-vdW-DF2": 0.23, "r²SCAN+rVV10": -0.14, "optB88-vdW": 0.2, "RPBE": 3.09, "range": "3.23 eV, 353% of their mean size (0.37 eV without RPBE)", "signs": "differ"}, "clean": {"rev-vdW-DF2": -1.9, "r²SCAN+rVV10": -1.81, "optB88-vdW": -2.03, "RPBE": -0.65}}, "rise_of_the_top_from_the_clean_face_eV": {"rev-vdW-DF2": 2.13, "r²SCAN+rVV10": 1.66, "optB88-vdW": 2.23, "RPBE": 3.74, "range": "2.08 eV, 85% of their mean size (0.57 eV without RPBE)", "signs": "agree"}, "entrance": "PET-MAD pressed the molecule through the layer onto the slab and lifted it off in several ways, and DFT relaxed only the highest point of the lowest one or two, with the height of its centre held and springs that keep its bonds from stretching far, which can raise it. A point whose layer then moved by over 0.8 Å is passed over, so the easiest way in may be lower. It lay 5.2 Å from the slab, and at -0.03 eV against the free molecule in rev-vdW-DF2. So no clear barrier over the gas was seen, but the potential may hide one further in. The layer moved by up to 0.3 Å in that relaxation, so a point further in may lie higher.", "rates": {"about": "By transition-state theory, at kT/h over the highest in free energy of the top and the two sides, with no tunnelling, diffusion or count of equivalent paths. Where two fragments meet, a constant is per site, and is to be multiplied by both coverages. The adsorbate's atoms vibrate harmonically on a rigid slab, with imaginary modes and those under 50 cm⁻¹ raised to that, which understates the entropy of what is loosely bound. They leave out the layer's own vibrations and the entropy of its arrangements. The products apart have no energy here, so no rise to them is counted.", "°C": [200, 300, 400], "forward": {"rev-vdW-DF2_zero_point_change_to_the_top_eV": -0.01, "rev-vdW-DF2_prefactor_over_the_top_at_300_°C_per_s": "5.3e+12", "log10_rate_constant_per_s": {"rev-vdW-DF2": [1.9, 3.8, 5.1], "r²SCAN+rVV10": [2.9, 4.7, 5.9], "optB88-vdW": [1.7, 3.7, 5.0], "RPBE": [0.3, 2.5, 4.1], "range": [2.6, 2.2, 1.8], "range_without_RPBE": [1.2, 1.0, 0.9]}}, "from_the_gas": {"about": "Of an ideal gas that is trapped at every collision, and then either leaves or takes this step, on 15 sites a nm². It assumes a free way to where the path begins, which may be a ready hole in the layer, so the real chance may be orders of magnitude lower.", "collisions_per_site_and_s_at_10_Pa": [5200.0, 4700.0, 4400.0], "log10_chance_per_collision_if_the_way_in_is_free": {"rev-vdW-DF2": [-10.6, -10.1, -9.7], "r²SCAN+rVV10": [-6.6, -6.8, -6.9], "optB88-vdW": [-10.3, -9.8, -9.5], "RPBE": [-41.0, -35.2, -31.1], "range": [34.4, 28.4, 24.2], "range_without_RPBE": [4.0, 3.3, 2.8]}}}, "in_rev-vdW-DF2": {"apart": {"Ru(CO)5*": "Ru to 2 Al; C to 4 Al and 1 Ru; O to 2 Al; C to 2 Al and 1 Ru; O to 1 Al"}, "along_the_path": {"before": {"eV_against_the_top_on_the_structures_mesh": -0.59, "parting_Ru1–C2_Å": 2.17, "bonded": "Ru to 2 Al and 1 Ru; C to 2 Al and 1 Ru (×2); O to 1 Al (×2)"}, "top": {"eV_against_the_top_on_the_structures_mesh": 0.0, "parting_Ru1–C2_Å": 2.96, "bonded": "Ru to 1 Al and 1 Ru; C to 2 Al and 1 Ru (×2); O to 1 Al (×2)"}, "after": {"eV_against_the_top_on_the_structures_mesh": -0.48, "parting_Ru1–C2_Å": 3.75, "bonded": "Ru to 2 Al and 1 Ru; C to 2 Al and 1 Ru (×2); O to 1 Al"}}, "at_the_top": {"bonds_to_the_slab_Å": {"Ru1–Al(s)": [2.51], "Ru1–Ru(s)": [3.07], "C2–Ru(s)": [1.9], "C2–Al(s)": [2.23, 2.37], "O3–Al(s)": [1.97], "C8–Ru(s)": [2.06], "C8–Al(s)": [2.18, 2.51], "O9–Al(s)": [1.84]}, "own_bonds_Å": {"C2–O3": 1.26, "Ru1–C4": 1.92, "C4–O5": 1.15, "Ru1–C6": 1.91, "C6–O7": 1.15, "Ru1–C8": 1.99, "C8–O9": 1.28, "Ru1–C10": 1.95, "C10–O11": 1.16}, "bader_charge_e": -2.51, "bader_charges_e": {"Ru1": 0.29, "C2": 0.15, "O3": -1.24, "C4": 0.93, "O5": -1.09, "C6": 0.94, "O7": -1.09, "C8": 0.16, "O9": -1.28, "C10": 0.84, "O11": -1.12}, "work_function_eV": {"the_layer_alone": 5.01, "with_it": 5.23}, "wavenumbers_cm-1": "95i 63 70 79 91 103 118 123 138 174 217 256 317 324 346 353 387 407 424 441 441 465 467 473 499 519 524 677 1323 1373 1956 1980 2012", "to_the_nearest_spectators_Å": ["O3–H(l) 2.42", "O9–H(l) 2.44", "O5–H(l) 2.48"], "structure_Å": "Ru1 0.00 0.00 1.90; C2 -2.49 -0.91 0.59; O3 -3.47 -0.93 1.37; C4 1.29 0.80 3.08; O5 1.91 1.21 3.96; C6 -1.44 -0.03 3.15; O7 -2.23 -0.08 3.99; C8 -0.24 1.75 0.99; O9 -0.17 2.95 1.45; C10 0.65 -1.77 2.40; O11 1.12 -2.74 2.81; Ru(s) -0.15 1.10 -0.97; Al(s) 0.05 -1.33 -0.23; Ru(s) -2.23 -1.02 -1.29; Al(s) -2.49 1.38 -0.06; Al(s) -4.54 -1.07 -0.27; Al(s) -0.09 3.50 -0.31; H(l) -3.74 1.31 2.25; H(l) -1.64 4.67 2.36; H(l) 3.34 2.33 2.26"}}, "notes": ["Where a top lies below the reactants or the products, the barrier is only the rise to the higher of those.", "In RPBE the reactant lies above the free molecule at this structure, so barriers and rates from that state mean little there."], "run_times": ["a search for a fragment's layers with the learned potential PET-MAD (214 atoms): 13,337 s on 16 vCPUs (Intel Xeon).", "anneals by molecular dynamics, and relaxations with a learned potential, and not DFT (166 atoms): 128 s on one shared H100.", "relaxations with a learned potential, and not DFT (166 atoms): 1 s on one shared H100.", "rev-vdW-DF2 relaxation of a slab in our DFT code, 5 runs (166 atoms): 156 to 810 s each on 16 vCPUs (AMD EPYC, Intel Xeon).", "rev-vdW-DF2 single point on a slab in our DFT code, with a search for lower electronic states, 4 runs (166 to 177 atoms): 52 to 573 s each on 16 vCPUs (AMD EPYC, Intel Xeon).", "a search for a fragment's poses with the learned potential PET-MAD (137 atoms): 2,208 s on 16 vCPUs (AMD EPYC).", "a search for a step's saddles with the learned potential PET-MAD, 2 runs (137 to 177 atoms): 2,144 to 3,417 s each on 16 vCPUs (AMD EPYC).", "a search for a fragment's poses among spectators with the learned potential PET-MAD (177 atoms): 2,765 s on 16 vCPUs (Intel Xeon).", "rev-vdW-DF2 search for a saddle and its ends in our DFT code, with the learned potential PET-MAD choosing the steps (177 atoms): 5,584 s on 16 vCPUs (Intel Xeon).", "r²SCAN+rVV10 single point on a slab in our DFT code, with a search for lower electronic states, 2 runs (166 to 177 atoms): 222 to 561 s each on 16 vCPUs (AMD EPYC, Intel Xeon).", "optB88-vdW single point on a slab in our DFT code, with a search for lower electronic states, 2 runs (166 to 177 atoms): 212 to 326 s each on 16 vCPUs (Intel Xeon).", "RPBE single point on a slab in our DFT code, with a search for lower electronic states, 2 runs (166 to 177 atoms): 192 to 255 s each on 16 vCPUs (Intel Xeon).", "rev-vdW-DF2 force constants of an adsorbate by finite differences in our DFT code, 2 runs (177 atoms): 1,087 to 1,665 s each on 16 vCPUs (AMD EPYC)."]}